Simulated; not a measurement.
{"formula": "Y6P3SeS2", "space_group": "C2/m", "property": "relaxed structure and formation energy", "method": {"name": "r²SCAN", "program": "dft", "known_error": "On compounds other than oxides and halides in our tests, it missed measured formation enthalpies by 0.06 eV per atom and volumes by 1.6% on average. Its competing phases and elements may have used any of our builds. Put on one zero, their energies agreed within 0.13 meV per atom in nine of ten, but about one magnetic run in fifty ended in another state."}, "notes": ["A learned potential took the relaxation's first steps, and DFT finished it. No distortion of lower symmetry was looked for, except any that an order of spins or orbitals brings, so the crystal may be unstable against one.", "The hull is built from a list of measured and predicted phases of these elements, in the same method. Most of those were relaxed by a learned potential and then loosely by DFT, which in a few left the potential's cell as it was.", "In our tests the cohesive energies of 22 transition metals missed by 0.4 eV per atom on average, and a compound carries its elements' errors in proportion.", "The states at the Fermi level are averaged over about 0.1 eV.", "A label such as Y1 counts that element's sites, in the structure's order.", "The formation energy is relative to hcp Y (ferromagnetic in r²SCAN, unlike the real metal; the moments lower that metal by about 40 meV per Y atom), black P (measured enthalpies usually start from red P or else from white P, which lies higher), trigonal Se and orthorhombic S₈.", "Our list of phases has no other structure of this formula, so none was compared."], "values": {"formation_energy_eV_per_atom": -2.106, "energy_above_hull_meV_per_atom": 4, "cohesive_energy_eV_per_atom": 5.72, "band_gap_eV": 0.0, "states_at_fermi_level_per_eV_per_atom": 0.32, "unenhanced_sommerfeld_coefficient_mJ_per_K2_per_mol_of_atoms": 0.76, "density_g_per_cm3": 4.72, "volume_Å3_per_atom": 22.54, "magnetic_order": "none", "dimensions_of_bonding": 3, "is_polar": false, "nearest_neighbours_Å": {"Y–P": 2.75, "Y–S": 2.85, "Y–Se": 2.9}, "neighbours": {"Y1": "3 P at 2.79 Å and 3 S (1 at 2.85 and 2 at 2.86 Å) [YP₃S₃ octahedron]", "Y2": "3 P (1 at 2.76 and 2 at 2.79 Å), 2 S at 2.86 Å and 1 Se at 2.91 Å [YP₃S₂Se octahedron]", "Y3": "3 P (2 at 2.75 and 1 at 2.79 Å), 1 S at 2.87 Å and 2 Se at 2.90 Å [YP₃SSe₂ octahedron, angles 87 to 93°]", "P1 and P2": "6 Y at 2.75 to 2.79 Å", "Se": "6 Y (4 at 2.90 and 2 at 2.91 Å)", "S": "6 Y (1 at 2.85, 4 at 2.86 and 1 at 2.87 Å)"}, "shortest_distances_of_other_pairs_Å": {"Y–Y": 3.78}, "lowest_mixture_of_other_formulas": [{"formula": "Y2PS", "space_group": "R-3m", "share_of_atoms": 0.667, "formation_energy_eV_per_atom": -2.142, "structure_is_from": "the Materials Project"}, {"formula": "Y2PSe", "space_group": "R-3m", "share_of_atoms": 0.333, "formation_energy_eV_per_atom": -2.048, "structure_is_by_analogy": true}], "energy_above_that_mixture_meV_per_atom": 4}, "structure": {"cell": {"a": 17.441, "b": 3.985, "c": 8.006, "beta": 103.58}, "sites": [["Y", "4i", 0.1648, 0, 0.0884], ["Y", "4i", 0.1716, 0, 0.5791], ["Y", "4i", 0.4983, 0, 0.763], ["P", "2a", 0, 0, 0], ["P", "4i", 0.3341, 0, 0.6675], ["Se", "2c", 0, 0, 0.5], ["S", "4i", 0.3328, 0, 0.1664]], "relaxed_in": "r²SCAN", "before_relaxation": {"source": "a calculated one from the Alexandria database", "space_group": "C2/m", "cell": {"a": 17.474, "b": 3.992, "c": 8.019, "beta": 103.71}, "sites": [["Y", "4i", 0.1649, 0, 0.0884], ["Y", "4i", 0.1718, 0, 0.5792], ["Y", "4i", 0.4983, 0, 0.7633], ["P", "2a", 0, 0, 0], ["P", "4i", 0.3342, 0, 0.6676], ["Se", "2c", 0, 0, 0.5], ["S", "4i", 0.3328, 0, 0.1665]]}}, "notes_on_the_results": {"notes": ["Through its 3 P and 3 S, Y1 shares edges with 12 Y, and corners with 6 Y (Y–P/S–Y 178 to 180°). Through its 3 P, 1 Se and 2 S, Y2 shares edges with 12 Y, and corners with 6 Y (Y–P/S/Se–Y 178 to 180°). Through its 3 P, 2 Se and 1 S, Y3 shares edges with 12 Y, and corners with 6 Y (Y–P/S/Se–Y 179 to 180°).", "No lower state came from starting with parallel spins."]}, "run_times": {"relaxation_and_ground_state": ["The learned potential PET-MAD, first guess at the structure, which DFT may not use (12 atoms): 19 s on 4 vCPUs (AMD EPYC).", "r²SCAN single point (12 atoms, 36 k-points, spin-polarised): 15 s on 4 vCPUs (AMD EPYC).", "r²SCAN relaxation (12 atoms, 160 k-points, 4 steps): 14 s on 16 vCPUs (AMD EPYC).", "r²SCAN single point, 3 runs (12 atoms): from 8 s (135 k-points, spin-polarised, light settings) to 11 s (405 k-points) on 16 vCPUs (AMD EPYC), summing to 28 s.", "r²SCAN single point (12 atoms, 135 k-points, light settings): 13 s on 4 vCPUs (AMD EPYC).", "r²SCAN single point with band energies (12 atoms, 200 k-points, bands at 239 k-points): 17 s on 16 vCPUs (AMD EPYC).", "Together these used 19 vCPU-minutes."]}}